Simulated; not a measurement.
{"formula": "RhZn5", "space_group": "Immm", "property": "plasma frequency and Fermi velocity", "method": {"name": "r²SCAN", "program": "The DFT code and BoltzTraP2 26.3.1", "known_error": "In our tests on 28 metals, its plasma frequencies missed the measured ones by 13% in the median and were mostly too high, most of all in the magnets Fe and FeSn, at 1.7 and 2.6 times the measured."}, "notes": ["BoltzTraP2 interpolated the bands from 463 irreducible k-points. The sums over the Fermi surface are at 300 K, without spin–orbit coupling. The plasma frequency is Drude's, unscreened. All electrons are taken to have one mean free path λ, which isn't calculated. Correlations that make electrons heavier are left out."], "structure": {"cell": {"a": 4.205, "b": 5.232, "c": 7.395}, "sites": [["Rh", "2a", 0, 0, 0], ["Zn", "2d", 0.5, 0, 0.5], ["Zn", "8l", 0, 0.2507, 0.3351]], "relaxed_in": "r²SCAN", "starting_structure": "a calculated one from the Alexandria database"}, "values": {"plasma_frequency_eV": 5.25, "rms_fermi_velocity_1e5_m_per_s": 8.65, "resistivity_times_mean_free_path_1e-16_ohm_m2": 16.0, "lowest_plasma_frequency_eV": 4.02, "highest_plasma_frequency_eV": 6.39, "resistivity_times_mean_free_path_along_best_axis_1e-16_ohm_m2": 11.1, "resistivity_times_mean_free_path_along_worst_axis_1e-16_ohm_m2": 26.4}, "ground_state": {"method": "r²SCAN", "program": "dft", "energy_above_hull_meV_per_atom": 30, "magnetic_order": "none"}, "notes_on_the_results": {"notes": ["The plasma frequency is 6.39 eV along a, 5.05 along b and 4.02 along c, with a root mean square of 5.25. On their own k-mesh, these sums have 0.19 states per eV and atom at the Fermi level.", "The resistivity times λ is 11.1 × 10⁻¹⁶ Ω m² along a, 16.9 along b and 26.4 along c, with a harmonic mean of 16.0."]}, "run_times": {"this_property": ["r²SCAN single point with band energies, 2 runs (6 atoms, 576 k-points): 15 s (bands at 188 k-points) and 23 s (bands at 320 k-points) on 4 vCPUs (AMD EPYC).", "r²SCAN single point with band energies (6 atoms, 576 k-points, bands at 463 k-points): 7 s on 16 vCPUs (AMD EPYC).", "BoltzTraP2, band interpolation and Boltzmann transport, 2 runs (6 atoms, 3 bands): 6 s (188 irreducible k-points) and 7 s (463 irreducible k-points) on 4 vCPUs (AMD EPYC).", "Together these used 5.3 vCPU-minutes."]}}